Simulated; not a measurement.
{"formula": "Y2Au3Sn2", "space_group": "R-3m", "property": "Bader charges", "method": {"name": "r²SCAN, with Bader's analysis of the density", "program": "our DFT code", "known_error": "In our tests on over 100 crystals, our DFT code's and VASP's mean charges of an element differed by 0.01 e in the median, and by about 0.3 e at most, in perchlorates, where our DFT code's match a calculation with all the electrons."}, "notes": ["Sites are numbered by element in the order of the structure's list, and are given only where an element's atoms differ by 0.05 e or more.", "A Bader charge is not an oxidation state: in a salt it's usually smaller, and in an alloy it also counts how the atoms share the space.", "Our own script averages the atoms' charges, and gives any maximum of the density on a bond between two like atoms of a non-metal or metalloid to those atoms.", "Electrons between the atoms, as in an electride, count as an atom's unless the density has a maximum there.", "The values leave out spin–orbit coupling."], "structure": {"cell": {"a": 4.793, "c": 47.289}, "sites": [["Y", "3a", 0, 0, 0], ["Y", "3b", 0, 0, 0.5], ["Y", "6c", 0, 0, 0.0795], ["Au", "6c", 0, 0, 0.1442], ["Au", "6c", 0, 0, 0.3007], ["Au", "6c", 0, 0, 0.4331], ["Sn", "6c", 0, 0, 0.2106], ["Sn", "6c", 0, 0, 0.3724]], "relaxed_in": "r²SCAN", "starting_structure": "a calculated one, made by putting other elements into a structure from the Materials Project or the Crystallography Open Database and relaxing it with the learned potential PET-OMat"}, "values": {"mean_charges_e": {"Y": 1.74, "Au": -1.17, "Sn": 0.02}, "charges_of_unlike_sites_e": {"Y1": 1.7, "Y2": 1.77, "Y3": 1.75, "Au1": -1.06, "Au2": -1.24, "Au3": -1.22, "Sn1": 0.13, "Sn2": -0.09}, "mean_basin_volumes_Å3": {"Y": 15.7, "Au": 26.2, "Sn": 23.5}}, "ground_state": {"method": "r²SCAN", "program": "our DFT code", "energy_above_hull_meV_per_atom": 65, "magnetic_order": "none"}, "run_times": {"this_property": ["Our DFT code, r²SCAN single point with Bader charges (14 atoms, 392 k-points): 13 s on 16 vCPUs (AMD EPYC)."]}}